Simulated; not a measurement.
{"formula": "TlPb2LaBr8", "space_group": "P2/m", "property": "Bader charges", "method": {"name": "r²SCAN+rVV10, with Bader's analysis of the density", "program": "our DFT code", "known_error": "In our tests on over 100 crystals, our DFT code's and VASP's mean charges of an element differed by 0.01 e in the median, and by about 0.3 e at most, in perchlorates, where our DFT code's match a calculation with all the electrons."}, "notes": ["Sites are numbered by element in the order of the structure's list, and are given only where an element's atoms differ by 0.05 e or more.", "A Bader charge is not an oxidation state: in a salt it's usually smaller, and in an alloy it also counts how the atoms share the space.", "Our own script averages the atoms' charges, and gives any maximum of the density on a bond between two like atoms of a non-metal or metalloid to those atoms.", "The values leave out spin–orbit coupling.", "The remaining notes are on the crystal's structure and ground state.", "Without spin–orbit coupling, the gap in r²SCAN+rVV10 of a halide of Tl or Pb is typically about 10% too narrow.", "With spin–orbit coupling a gap in r²SCAN+rVV10 is usually too narrow, so it needn't be nearer the real one than the gap without."], "structure": {"cell": {"a": 6.872, "b": 9.162, "c": 7.136, "beta": 90.55}, "sites": [["Tl", "1a", 0, 0, 0], ["Pb", "2l", 0.5, 0.2446, 0.5], ["La", "1b", 0, 0.5, 0], ["Br", "2m", 0.2554, 0, 0.6245], ["Br", "2n", 0.2378, 0.5, 0.6543], ["Br", "4o", 0.2599, 0.2719, 0.1451]], "relaxed_in": "r²SCAN+rVV10", "starting_structure": "a calculated one from the Alexandria database"}, "values": {"mean_charges_e": {"Tl": 0.69, "Pb": 1.23, "La": 2.02, "Br": -0.65}, "charges_of_unlike_sites_e": {"Br1": -0.6, "Br2": -0.67, "Br3": -0.66}, "mean_basin_volumes_Å3": {"Tl": 31.9, "Pb": 26.0, "La": 21.9, "Br": 41.6}}, "ground_state": {"method": "r²SCAN+rVV10", "program": "our DFT code", "energy_above_hull_meV_per_atom": 91, "magnetic_order": "none"}, "notes_on_the_results": {"notes": ["The basins leave out 2% of the cell, where the density is under 0.001 electrons per bohr³."]}, "run_times": {"this_property": ["Our DFT code, r²SCAN+rVV10 single point with Bader charges (12 atoms, 96 k-points): 14 s on 16 vCPUs (Intel Xeon)."]}}